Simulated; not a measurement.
{"formula": "Rb3VOF5", "space_group": "I4mm", "property": "refractive index and optical absorption", "method": {"name": "r²SCAN+U by independent particles, moved to HSE06's gap, without excitons, local fields, phonons or spin–orbit coupling", "program": "dft", "known_error": "We have no test on magnets, and in our tests on 54 other crystals with direct gaps over 1.2 eV, it missed the refractive index measured below the gap by 3% on average."}, "notes": ["In a magnet one shift for all transitions is crude, and those within an ion's own shell, which colour many such crystals, are missing.", "The onsets share the error of HSE06's gap. In our tests on seven magnetic oxides of Ti or V, HSE06's gap was 0.9 to 2.2 eV wider than the measured one.", "Coordinates of k are in the reciprocal axes of the conventional cell.", "The remaining notes are on the crystal's structure and ground state.", "In our tests on five chlorides and bromides, the gap in r²SCAN with a U was up to 1.5 eV too narrow. We have tested no fluoride, whose gap may be several eV too narrow.", "r²SCAN+U can choose the wrong magnetic order, or give one to a crystal that really has none.", "A U can give moments to a compound with one d electron that really has none, as it does the metal SrVO₃, and VO₂, whose ions really pair."], "caution": "The crystal's structure or ground state is in some doubt; see the notes after the results.", "values": {"refractive_index_at_long_wavelengths": 1.51, "electronic_permittivity": 2.28, "refractive_index_at_589_nm": 1.52, "refractive_index_at_589_nm_by_polarisation": {"across c": 1.48, "along c": 1.61}, "birefringence_at_long_wavelengths": 0.127, "birefringence_at_589_nm": 0.138, "abbe_number": 59, "onset_of_direct_absorption_at_1_per_μm_eV": 6.58, "onset_above_band_gap_eV": 2.4, "onset_of_direct_absorption_at_10_per_μm_eV": 6.63, "direct_absorption_at_589_nm_per_μm": 0, "efficiency_of_an_ideal_solar_cell_0.5_μm_thick_by_direct_absorption_percent": 0.0}, "structure": {"cell": {"a": 6.408, "c": 9.013}, "sites": [["Rb", "2a", 0, 0, 0], ["Rb", "4b", 0, 0.5, 0.2399], ["V", "2a", 0, 0, 0.4887], ["O", "2a", 0, 0, 0.3062], ["F", "2a", 0, 0, 0.7125], ["F", "8c", 0.2119, 0.2119, 0.5149]], "relaxed_in": "r²SCAN+U (U = 1 eV on V)", "starting_structure": "a calculated one from the Alexandria database"}, "ground_state": {"method": "r²SCAN+U", "program": "dft", "energy_above_hull_meV_per_atom": 8, "magnetic_order": "ferromagnetic", "kind_of_order_is_decided_in_this_method": false}, "notes_on_the_results": {"notes": ["Every transition is moved up by 1.84 eV, which makes the least direct gap 4.18 eV, as in HSE06. That is also its band gap.", "The transition across r²SCAN+U's least direct gap, at the zone-boundary point k = (0.5, 0.5, 0), is forbidden or nearly so: its Kane energy 2|p|²/m is under 0.01 eV. No transition at that point up to 3.0 eV higher has a mean Kane energy of 1 eV.", "Direct absorption that is under 1 per μm, but can still matter in a thick piece, begins at the least direct gap of 4.18 eV.", "Some polarisation reaches 1 per μm at 6.58 eV, and at 6.73 eV all of them do, a spread of 0.15 eV. By axis, it is first reached at 6.73 eV across c and 6.58 eV along c.", "Up to 11 eV, the mean ε₂, smoothed by 0.1 eV, has 6 peaks, of which the lowest in energy and the most prominent are 1.8 at 6.8 eV, 1.4 at 7.4 eV, 1.5 at 8.1 eV and 2.4 at 10.0 eV.", "The remaining notes are on the crystal's structure and ground state.", "The magnetic order is undecided, since the lowest states are too close to rank with confidence.", "The gap depends on the order: in r²SCAN+U and on the same k-points, another state, with opposed spins and no net moment, has a gap that is 0.07 eV wider."]}, "run_times": {"this_property": ["HSE06 single point with band energies (10 atoms, 75 k-points, bands at 4 k-points, spin-polarised): 56 s on 16 vCPUs (Intel Xeon Platinum 8259CL).", "r²SCAN+U single point with independent-particle optics (10 atoms, 192 k-points, 48-point k-mesh for the optics, 83 bands, k·p interpolation between the k-points, spin-polarised): 81 s on 4 vCPUs (Intel Xeon).", "r²SCAN+U single point with independent-particle optics (10 atoms, 192 k-points, 1 k-point for the optics, 22 empty bands, spin-polarised): 60 s on 4 vCPUs (Intel Xeon).", "Together these used 24 vCPU-minutes."]}}